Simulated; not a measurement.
{"formula": "Y2O3", "space_group": "C2/m", "property": "vacancy", "of": {"defect": "Y vacancy", "site": ["Y", "4i", 0.1353, 0, 0.4875], "charge": 0}, "method": {"name": "r²SCAN supercell, relaxed in a fixed cell", "program": "dft", "known_error": "In 25 pure metals the vacancy's energy was 0.3 eV from the measured one on average and up to 1.1 eV off, and five vacancies other than O's in compounds with a gap were 0.2 to 1.1 eV too low; no alloy or metallic compound was checked, and of magnetic compounds only two oxides, whose O vacancies were 0.3 and 0.9 eV too high."}, "notes": ["Those differ slightly, which adds to the error of any difference between the runs, and can by itself fail a check.", "It is in a supercell of 90 atoms that repeats every 10.5 Å.", "In the compound the chemical potential of Y is at most its element's, and wherever it is lower, the vacancy costs less by as much.", "Only the neutral defect was calculated, though in a crystal with a gap a charged one may cost less.", "An element's sites are numbered in the order in which the structure lists them.", "The remaining notes are on the crystal's structure and ground state.", "A real form can lie above another if it is made at high pressure or temperature. DFT can also misrank two forms, as r²SCAN puts rutile above anatase, and hcp Co above bcc.", "The gap in r²SCAN is typically 20 to 30% too narrow, by our tests."], "caution": "Some of these results are doubtful; see the notes after them.", "values": {"formation_energy_with_its_atom_put_in_its_element_eV": 13.1, "the_same_with_no_atom_moved_eV": 15.33, "element_as": "hcp Y (space group P6_3/mmc, ferromagnetic in r²SCAN, unlike the real metal; the moments lower that metal by about 40 meV per Y atom)", "change_of_net_moment_muB": 1.0}, "structure": {"cell": {"a": 13.947, "b": 3.489, "c": 8.613, "beta": 100.2}, "sites": [["Y", "4i", 0.1353, 0, 0.4875], ["Y", "4i", 0.1906, 0, 0.137], ["Y", "4i", 0.4671, 0, 0.1866], ["O", "2a", 0, 0, 0], ["O", "4i", 0.0291, 0, 0.6569], ["O", "4i", 0.2934, 0, 0.3767], ["O", "4i", 0.3254, 0, 0.0302], ["O", "4i", 0.3724, 0, 0.7177]], "relaxed_in": "r²SCAN", "starting_structure": "a calculated one from the Materials Project"}, "ground_state": {"method": "r²SCAN", "program": "dft", "energy_above_hull_meV_per_atom": 34, "magnetic_order": "none"}, "notes_on_the_results": {"notes": ["Of the sites that DFT relaxed, the cheapest is Y1.", "Relaxing moves the nearest atoms: 7 O by between 0.60 Å inwards and 0.49 Å outwards. That counts only the distance from the site, and the whole move is up to 1.33 Å. The distances that shorten by 0.4 Å or more, to under 3.6 Å, are 1 O–Y from 3.15 to 2.30 Å, 1 O–Y from 3.15 to 2.51 Å, 1 O–O from 3.08 to 1.35 Å, 1 O–Y from 4.15 to 3.22 Å, 1 O–Y from 4.36 to 3.38 Å, 2 O–O from 3.51 to 3.02 Å and 2 more, which may include new bonds.", "The crystal's gap in r²SCAN is 4.59 eV, and the vacancy leaves 1.0 empty states in it, about 1.0 eV above the valence band. Its filled levels lie up to about 0.1 eV above the valence band.", "Many real oxides, nitrides and halides trap a hole on one or two anions beside a cation's vacancy, and a functional without exact exchange tends to spread it. So such a vacancy's empty levels may lie much deeper in the gap, and nothing here shows that it is a shallow acceptor.", "A learned potential (PET-OMat) gave DFT its first guesses. It also pushed the atoms around this vacancy to look for other minima, and the lowest that it reached in that way led DFT to the form that counts. Such a search can miss a still lower one. 12 further starting structures for DFT had a new bond between two of the vacancy's anions. Those gave no clearly lower form. Also relaxed: Y3 from a pushed guess, 0.16 eV higher (its largest move is O's 1.43 Å and its shortest new contact is O–O at 1.36 Å); Y1 from a starting structure with bonded anions, 0.24 eV higher (its largest move is O's 1.29 Å and its shortest new contact is O–O at 1.49 Å); Y1 from its first guess, 0.29 eV higher (its largest move is O's 0.54 Å and its shortest new contact is O–O at 2.36 Å); Y3 from a starting structure with bonded anions, 0.43 eV higher; Y2 from a pushed guess, 0.53 eV higher; Y1 from a starting structure with bonded anions, 0.81 eV higher; Y2 from a starting structure with bonded anions, 0.83 eV higher; Y2 from a starting structure with bonded anions, 0.88 eV higher; Y3 from its first guess, 0.92 eV higher; Y2 from its first guess, 0.99 eV higher; Y3 from a starting structure with bonded anions, 0.99 eV higher; Y1 from a starting structure with bonded anions, 1.26 eV higher; and 2 more.", "The remaining notes are on the crystal's structure and ground state.", "The crystal lies 34 meV per atom above another structure of this formula, a measured one (COD 1513300) in space group Ia-3."]}, "run_times": {"this_property": ["The learned potential PET-OMat, relaxations of a supercell with a vacancy (89 atoms, 3 defect positions): 2.0 min on 16 vCPUs (AMD EPYC).", "r²SCAN relaxation in a fixed cell, 41 runs (9 k-points): from 59 s (89 atoms, 8 steps) to 16 min (89 atoms, spin-polarised, 14 steps) on 16 vCPUs, summing to 2.0 h.", "r²SCAN single point, 45 runs (89 atoms, spin-polarised): from 51 s to 6.1 min (both of those: 9 k-points) on 16 vCPUs, summing to 63 min.", "r²SCAN single point, 2 runs (15 atoms): 17 s (96 k-points) and 20 s (54 k-points) on 4 vCPUs (AMD EPYC).", "r²SCAN single point, 2 runs (89 atoms, 9 k-points, spin-polarised): 3.2 to 4.0 min each on 16 vCPUs (AMD EPYC).", "Together these used 51 vCPU-hours.", "Its runs, timed or not, include those on the perfect crystal, but not any shared ones behind its element's energy."]}}